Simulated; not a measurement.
{"material": "amorphous Sn₅₆Zn₂₅In₁₉ oxide", "family": "amorphous oxide semiconductors", "design": {"base": "Sn", "second": "Zn", "second_percent": 25, "third": "In", "third_percent": 19, "fourth": null, "fourth_percent": 0}, "nominal_atomic_percent": {"In": 7.16, "O": 62.34, "Sn": 21.09, "Zn": 9.42}, "method": "One cell of this glass, which learned potentials quenched from the melt and DFT then relaxed. One cell's values scatter about the glass's. Springs kept the hot anions from pairing. So fast a quench leaves more disorder than a real glass has, and the composition may really crystallise or unmix. VASP then calculated the cells in r²SCAN+rVV10 at one k-point, without spin. A cell counts as relaxed if no force is over 0.15 eV/Å. A learned potential proposes how the ions follow a strain or a field, and directions in which it slides are pinned. That can leave one cell's modulus a fifth too high. The moduli are Voigt's averages, an upper bound. Neighbours are counted within 1.32 times the cation's usual distance to its three nearest anions, and their means are over the cations. The mean bond length averages each kind of bond's median. The formation energy is from the elements' crystals and molecules, whose runs had their own cutoff and k-meshes, with no correction. The electrons' responses are plain r²SCAN's. ε∞ is from our DFT code, by perturbation theory on a 3×3×3 mesh, with the cells as VASP had relaxed them. The ions' part of κ is VASP's, with Born charges from a finite field at one k-point. The spectrum is VASP's, of independent electrons on a 3×3×3 mesh, with the empty bands raised by HSE06's shift. Tauc's line is fitted where α is 30,000 to 200,000 per cm, and no gap is given where it ends well below the cells' lowest transitions. The index is at 633 nm, from our DFT code's ε∞, with that spectrum's dispersion.", "check_against_measurements": {"summary": "Against measurements on dense films and bulk glasses of oxides and oxynitrides, this method's mean error, and its root-mean-square error in a change, were: density 1% low and 5% (45 cases); Young's modulus 18% low and 21% (29 cases); index 1% high and 3% (34 cases); dielectric constant κ 3% low and 37% (76 cases); Tauc gap 13% low and 23% (31 cases, and 1 with no value). Over amorphous materials of all sorts, they were 1% high and 2% for 50 bond lengths, and 1% high and 13% for 53 coordination numbers. No formation energy or thermal conductivity was compared. Those cases had ε∞ from VASP's finite field at one k-point, so the index and κ with our DFT code's ε∞ haven't been compared with measurements.", "properties": {"density": {"bar": "met", "least_change_taken_as_resolved": "12%"}, "Young's modulus": {"bar": "missed, with an error in a change of 21% (23% among films), against a bar of 11% and 64% for predicting no change", "least_change_taken_as_resolved": "26%"}, "refractive index": {"bar": "missed, with an error in a change of 4.1% among films, against a bar of 3.5% and 19% for predicting no change", "least_change_taken_as_resolved": "7%"}, "dielectric constant κ": {"bar": "missed, with an error in a change of 37% (45% among films), against a bar of 15% and 90% for predicting no change", "least_change_taken_as_resolved": "57%"}, "mean bond length": {"bar": "missed, with an error in a change of 2.7% among films, against a bar of 2% and 22% for predicting no change", "least_change_taken_as_resolved": "4%"}, "mean coordination number": {"bar": "missed, with an error in a change of 13% (15% among films), against a bar of 10% and 69% for predicting no change", "least_change_taken_as_resolved": "17%"}}}, "atoms_in_the_cell": {"In": 6, "O": 61, "Sn": 21, "Zn": 10}, "density_g_per_cm3": 6.554, "youngs_modulus_gpa": 108.775, "mean_coordination": 5.378, "mean_bond_length_angstrom": 2.057, "formation_energy_ev_per_atom": -1.736, "static_dielectric_constant": 15.35, "refractive_index": 2.178, "bulk_modulus_gpa": 128.483, "shear_modulus_gpa": 40.023, "electronic_dielectric_constant": 4.439, "hse06_gap_between_levels_at_gamma_ev": 2.068, "failures": [], "structure_from_the_learned_potential": {"cubic_cell_side_angstrom": 10.702, "positions_angstrom": {"In": [[0.03, 9.102, 10.628], [5.264, 2.091, 9.948], [0.028, 2.55, 2.545], [5.987, 4.093, 7.149], [0.606, 6.581, 2.497], [0.775, 8.104, 7.146]], "O": [[5.514, 2.017, 7.854], [4.006, 6.813, 8.893], [8.024, 2.043, 5.213], [8.593, 2.541, 8.294], [1.494, 8.452, 9.135], [6.702, 8.064, 8.197], [6.862, 5.156, 8.996], [6.009, 7.55, 0.109], [10.003, 9.201, 4.949], [1.359, 2.749, 8.435], [4.444, 3.783, 0.026], [7.651, 7.192, 5.27], [0.983, 7.416, 0.72], [4.51, 7.019, 3.717], [1.91, 5.134, 10.376], [5.033, 9.21, 5.605], [7.305, 7.175, 2.477], [10.337, 3.41, 10.301], [9.476, 5.24, 8.701], [6.935, 1.502, 2.448], [2.537, 0.746, 9.98], [4.643, 10.082, 8.239], [9.81, 1.23, 1.055], [10.498, 4.442, 5.884], [1.22, 4.631, 2.66], [1.417, 10.118, 7.12], [5.14, 3.403, 5.246], [2.681, 7.782, 6.25], [7.114, 9.76, 1.543], [7.821, 4.563, 6.342], [1.348, 10.211, 1.432], [7.566, 10.619, 6.838], [3.679, 8.913, 10.638], [2.914, 5.129, 5.323], [3.838, 3.854, 3.019], [3.305, 1.392, 6.276], [9.813, 8.708, 2.248], [9.008, 3.562, 3.036], [7.495, 9.903, 4.116], [10.336, 0.108, 9.417], [5.402, 0.924, 4.716], [7.203, 2.526, 10.659], [4.362, 9.285, 2.633], [1.421, 5.983, 7.756], [1.679, 2.462, 1.173], [7.393, 10.527, 9.745], [5.242, 6.029, 6.252], [4.035, 4.296, 7.963], [10.217, 1.279, 6.448], [1.663, 7.99, 3.561], [5.134, 0.29, 0.221], [10.419, 0.785, 3.82], [8.378, 5.342, 0.593], [9.584, 6.317, 3.655], [6.475, 4.657, 3.34], [2.24, 10.322, 4.361], [1.744, 2.408, 4.437], [9.556, 7.413, 7.142], [9.02, 8.012, 10.09], [3.757, 6.154, 1.066], [4.057, 1.134, 2.505]], "Sn": [[3.419, 8.552, 4.512], [0.685, 1.642, 10.211], [0.579, 9.714, 3.253], [8.28, 6.913, 8.616], [2.873, 4.202, 1.268], [3.299, 10.595, 1.06], [5.706, 9.233, 9.731], [5.517, 0.274, 6.644], [8.497, 8.17, 3.802], [3.35, 6.025, 7.111], [8.155, 5.289, 2.527], [1.383, 0.839, 5.765], [8.38, 3.922, 9.862], [9.166, 3.102, 6.464], [0.675, 4.589, 8.938], [7.876, 0.789, 0.805], [5.878, 10.604, 3.005], [3.81, 2.175, 4.25], [2.63, 7.148, 10.321], [8.841, 0.222, 5.229], [4.759, 5.181, 4.353]], "Zn": [[3.178, 2.669, 7.702], [5.081, 7.457, 1.885], [9.117, 5.98, 5.782], [1.312, 4.366, 4.707], [5.173, 5.609, 10.022], [6.178, 7.789, 6.304], [7.12, 2.881, 3.774], [7.811, 8.031, 0.829], [8.63, 0.514, 8.417], [2.685, 10.007, 8.608]]}}, "structure_relaxed_by_dft": {"cubic_cell_side_angstrom": 10.683, "positions_angstrom": {"In": [[0.02, 9.09, 10.586], [5.271, 2.095, 9.945], [0.044, 2.542, 2.555], [5.977, 4.095, 7.149], [0.612, 6.549, 2.477], [0.775, 8.098, 7.114]], "O": [[5.49, 2.013, 7.844], [3.997, 6.811, 8.88], [7.995, 2.033, 5.218], [8.563, 2.548, 8.286], [1.486, 8.444, 9.105], [6.675, 8.046, 8.187], [6.858, 5.147, 8.989], [5.994, 7.517, 0.113], [9.991, 9.175, 4.946], [1.354, 2.729, 8.399], [4.462, 3.791, 0.048], [7.633, 7.185, 5.264], [0.95, 7.395, 0.702], [4.497, 7.009, 3.712], [1.903, 5.118, 10.347], [5.015, 9.211, 5.582], [7.287, 7.144, 2.484], [10.325, 3.401, 10.281], [9.465, 5.237, 8.69], [6.936, 1.491, 2.437], [2.538, 0.754, 9.953], [4.641, 10.057, 8.217], [9.809, 1.22, 1.067], [10.49, 4.43, 5.903], [1.214, 4.603, 2.658], [1.414, 10.107, 7.097], [5.135, 3.394, 5.248], [2.675, 7.768, 6.221], [7.101, 9.719, 1.535], [7.806, 4.567, 6.326], [1.341, 10.185, 1.418], [7.546, 10.582, 6.825], [3.666, 8.897, 10.62], [2.912, 5.116, 5.32], [3.832, 3.851, 3.018], [3.304, 1.383, 6.25], [9.774, 8.711, 2.234], [9.002, 3.546, 3.062], [7.483, 9.886, 4.103], [10.305, 0.117, 9.393], [5.406, 0.935, 4.692], [7.212, 2.518, 10.651], [4.343, 9.272, 2.622], [1.417, 5.982, 7.733], [1.694, 2.447, 1.168], [7.376, 10.512, 9.725], [5.24, 6.023, 6.246], [4.022, 4.292, 7.962], [10.191, 1.277, 6.446], [1.654, 7.97, 3.54], [5.128, 0.288, 0.224], [10.393, 0.779, 3.824], [8.405, 5.33, 0.619], [9.584, 6.311, 3.66], [6.455, 4.641, 3.325], [2.233, 10.31, 4.344], [1.732, 2.403, 4.416], [9.536, 7.417, 7.122], [9.0, 7.999, 10.059], [3.706, 6.158, 1.094], [4.042, 1.138, 2.496]], "Sn": [[3.407, 8.543, 4.491], [0.686, 1.638, 10.189], [0.572, 9.695, 3.237], [8.26, 6.905, 8.584], [2.871, 4.197, 1.265], [3.287, 10.583, 1.051], [5.695, 9.211, 9.718], [5.505, 0.28, 6.623], [8.482, 8.155, 3.795], [3.349, 6.022, 7.101], [8.148, 5.267, 2.549], [1.374, 0.845, 5.75], [8.374, 3.925, 9.857], [9.14, 3.098, 6.458], [0.678, 4.573, 8.898], [7.88, 0.769, 0.804], [5.869, 10.582, 2.986], [3.801, 2.176, 4.238], [2.609, 7.14, 10.297], [8.823, 0.217, 5.225], [4.755, 5.174, 4.348]], "Zn": [[3.192, 2.647, 7.693], [5.064, 7.45, 1.88], [9.121, 5.975, 5.771], [1.307, 4.365, 4.71], [5.176, 5.614, 10.02], [6.159, 7.795, 6.292], [7.078, 2.861, 3.783], [7.81, 7.975, 0.831], [8.612, 0.517, 8.395], [2.689, 9.998, 8.575]]}}, "run_times": ["r²SCAN response to a field in our DFT code, 4 runs (98 to 101 atoms): 27 to 35 s each on one H100."]}